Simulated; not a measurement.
{"material": "amorphous Al₇₄Zr₁₄Hf₁₂ oxynitride with 50% N", "family": "amorphous high-κ oxides", "design": {"base": "Al", "second": "Zr", "second_percent": 14, "third": "Hf", "third_percent": 12, "fourth": null, "fourth_percent": 0, "nitrogen": 50}, "nominal_atomic_percent": {"Al": 32.12, "Hf": 5.21, "N": 28.3, "O": 28.3, "Zr": 6.08}, "method": "One cell of this glass, which learned potentials quenched from the melt and DFT then relaxed. One cell's values scatter about the glass's. Springs kept the hot anions from pairing. So fast a quench leaves more disorder than a real glass has, and the composition may really crystallise or unmix. VASP then calculated the cells in r²SCAN+rVV10 at one k-point, without spin. A cell counts as relaxed if no force is over 0.15 eV/Å. A learned potential proposes how the ions follow a strain or a field, and directions in which it slides are pinned. That can leave one cell's modulus a fifth too high. The moduli are Voigt's averages, an upper bound. Neighbours are counted within 1.32 times the cation's usual distance to its three nearest anions, and their means are over the cations. The mean bond length averages each kind of bond's median. The formation energy is from the elements' crystals and molecules, whose runs had their own cutoff and k-meshes, with no correction. The electrons' responses are plain r²SCAN's. The spectrum is of independent electrons on a finer mesh, with the empty bands raised by HSE06's shift. Tauc's line is fitted where α is 30,000 to 200,000 per cm, and no gap is given where it ends well below the cells' lowest transitions. The index is at 633 nm, from ε∞ in a finite field, with that spectrum's dispersion.", "check_against_measurements": {"summary": "Against measurements on dense films and bulk glasses of oxides and oxynitrides, this method's mean error, and its root-mean-square error in a change, were: density 1% low and 5% (45 cases); Young's modulus 18% low and 21% (29 cases); index 1% high and 3% (34 cases); dielectric constant κ 3% low and 37% (76 cases); Tauc gap 13% low and 23% (31 cases, and 1 with no value). Over amorphous materials of all sorts, they were 1% high and 2% for 50 bond lengths, and 1% high and 13% for 53 coordination numbers. No formation energy or thermal conductivity was compared.", "properties": {"density": {"bar": "met", "least_change_taken_as_resolved": "12%"}, "Young's modulus": {"bar": "missed, with an error in a change of 21% (23% among films), against a bar of 11% and 64% for predicting no change", "least_change_taken_as_resolved": "26%"}, "refractive index": {"bar": "missed, with an error in a change of 4.1% among films, against a bar of 3.5% and 19% for predicting no change", "least_change_taken_as_resolved": "7%"}, "dielectric constant κ": {"bar": "missed, with an error in a change of 37% (45% among films), against a bar of 15% and 90% for predicting no change", "least_change_taken_as_resolved": "57%"}, "Tauc gap": {"bar": "missed, with an error in a change of 23%, against a bar of 9% and 39% for predicting no change", "least_change_taken_as_resolved": "26%"}, "mean bond length": {"bar": "missed, with an error in a change of 2.7% among films, against a bar of 2% and 22% for predicting no change", "least_change_taken_as_resolved": "4%"}, "mean coordination number": {"bar": "missed, with an error in a change of 13% (15% among films), against a bar of 10% and 69% for predicting no change", "least_change_taken_as_resolved": "17%"}}}, "atoms_in_the_cell": {"Al": 32, "Hf": 5, "N": 28, "O": 28, "Zr": 6}, "density_g_per_cm3": 4.493, "youngs_modulus_gpa": 188.78, "mean_coordination": 4.628, "mean_bond_length_angstrom": 1.952, "formation_energy_ev_per_atom": -2.333, "static_dielectric_constant": 11.724, "refractive_index": 2.073, "tauc_gap_ev": 3.894, "bulk_modulus_gpa": 147.094, "shear_modulus_gpa": 73.392, "electronic_dielectric_constant": 4.127, "hse06_gap_between_levels_at_gamma_ev": 3.671, "failures": [], "structure_from_the_learned_potential": {"cubic_cell_side_angstrom": 10.516, "positions_angstrom": {"Al": [[8.177, 9.767, 2.473], [4.716, 0.794, 9.817], [3.644, 2.536, 7.42], [1.628, 7.007, 9.058], [9.073, 3.073, 6.106], [3.498, 1.54, 4.449], [8.133, 1.826, 3.241], [6.239, 2.991, 9.447], [9.415, 5.808, 9.24], [6.05, 1.832, 6.828], [8.775, 3.734, 0.774], [2.558, 7.847, 6.282], [8.319, 4.426, 3.7], [1.207, 3.592, 4.501], [9.135, 0.937, 8.482], [2.107, 4.957, 6.828], [8.032, 6.491, 1.732], [2.981, 4.435, 9.848], [1.299, 7.67, 4.044], [0.735, 0.464, 3.416], [6.006, 10.182, 4.612], [5.153, 0.827, 2.244], [5.923, 9.131, 0.18], [2.268, 2.513, 1.838], [3.322, 9.018, 3.545], [10.125, 8.712, 7.212], [2.386, 10.179, 8.149], [3.834, 5.732, 4.426], [5.867, 3.482, 4.92], [0.917, 1.12, 6.381], [7.468, 1.157, 0.452], [7.88, 7.581, 4.56]], "Hf": [[5.497, 3.949, 1.75], [4.41, 7.939, 8.435], [3.769, 6.557, 1.185], [0.585, 5.247, 1.605], [9.801, 6.083, 6.241]], "N": [[2.489, 3.807, 8.168], [5.733, 1.912, 0.613], [9.037, 4.992, 2.108], [6.87, 0.419, 3.114], [9.99, 1.94, 7.197], [3.137, 7.461, 4.588], [8.252, 5.826, 4.914], [10.089, 4.254, 10.061], [7.667, 9.784, 0.635], [10.412, 7.216, 8.428], [6.055, 4.53, 8.43], [8.331, 6.819, 10.417], [4.312, 10.483, 3.876], [1.543, 1.649, 4.695], [6.589, 0.238, 6.243], [7.209, 3.21, 6.228], [4.552, 4.784, 0.109], [5.066, 1.951, 8.411], [2.769, 6.579, 7.595], [5.029, 7.557, 10.38], [6.15, 7.25, 7.751], [3.017, 8.325, 1.889], [1.271, 3.748, 2.686], [0.279, 4.384, 5.992], [2.044, 5.97, 0.051], [6.791, 3.373, 3.328], [4.523, 2.418, 5.702], [8.84, 9.642, 8.263]], "O": [[2.204, 3.01, 0.143], [3.923, 2.303, 2.662], [1.464, 9.418, 3.851], [2.343, 1.31, 7.406], [0.889, 9.913, 7.04], [5.312, 5.183, 5.231], [8.624, 5.381, 7.715], [0.773, 7.561, 5.789], [0.558, 6.623, 2.974], [3.46, 9.206, 7.049], [2.632, 4.631, 5.153], [8.247, 7.985, 2.844], [9.224, 2.909, 4.287], [9.487, 0.269, 3.229], [10.487, 1.042, 9.677], [2.979, 0.414, 9.698], [8.587, 2.101, 1.472], [7.143, 4.043, 0.212], [2.279, 8.659, 9.297], [4.045, 5.241, 2.754], [0.242, 8.948, 0.728], [6.455, 8.472, 4.963], [5.589, 9.757, 9.018], [1.661, 0.828, 1.916], [8.828, 8.216, 6.022], [4.709, 10.17, 0.942], [6.342, 5.976, 1.728], [7.762, 1.767, 9.295]], "Zr": [[9.218, 8.687, 10.101], [6.295, 5.908, 9.9], [2.118, 9.663, 0.697], [7.102, 9.105, 7.15], [6.677, 5.381, 6.819], [0.742, 2.758, 9.136]]}}, "structure_relaxed_by_dft": {"cubic_cell_side_angstrom": 10.512, "positions_angstrom": {"Al": [[8.179, 9.754, 2.464], [4.714, 0.797, 9.806], [3.643, 2.537, 7.414], [1.622, 7.013, 9.065], [9.088, 3.088, 6.109], [3.499, 1.545, 4.451], [8.14, 1.816, 3.237], [6.245, 2.982, 9.456], [9.408, 5.808, 9.241], [6.057, 1.846, 6.827], [8.76, 3.729, 0.779], [2.553, 7.845, 6.278], [8.311, 4.424, 3.7], [1.197, 3.592, 4.504], [9.135, 0.94, 8.477], [2.086, 4.953, 6.827], [8.016, 6.494, 1.731], [2.972, 4.438, 9.849], [1.303, 7.667, 4.035], [0.741, 0.456, 3.414], [6.01, 10.187, 4.601], [5.152, 0.828, 2.231], [5.908, 9.123, 0.175], [2.268, 2.511, 1.839], [3.329, 9.009, 3.553], [10.115, 8.715, 7.204], [2.386, 10.175, 8.136], [3.831, 5.718, 4.44], [5.871, 3.478, 4.915], [0.923, 1.117, 6.379], [7.472, 1.147, 0.449], [7.869, 7.58, 4.561]], "Hf": [[5.487, 3.927, 1.755], [4.404, 7.937, 8.426], [3.778, 6.546, 1.208], [0.579, 5.238, 1.601], [9.792, 6.105, 6.24]], "N": [[2.471, 3.799, 8.168], [5.737, 1.893, 0.609], [9.021, 4.991, 2.107], [6.868, 0.411, 3.095], [10.001, 1.947, 7.201], [3.137, 7.447, 4.589], [8.238, 5.824, 4.918], [10.08, 4.257, 10.069], [7.655, 9.766, 0.629], [10.394, 7.228, 8.428], [6.073, 4.525, 8.443], [8.328, 6.811, 10.416], [4.314, 10.491, 3.865], [1.546, 1.656, 4.689], [6.591, 0.252, 6.232], [7.216, 3.22, 6.224], [4.547, 4.766, 0.112], [5.071, 1.962, 8.409], [2.754, 6.575, 7.594], [5.013, 7.548, 10.367], [6.146, 7.245, 7.744], [3.024, 8.312, 1.899], [1.269, 3.75, 2.689], [0.259, 4.392, 5.977], [2.038, 5.969, 0.051], [6.795, 3.354, 3.322], [4.53, 2.419, 5.705], [8.828, 9.645, 8.25]], "O": [[2.203, 3.009, 0.152], [3.927, 2.308, 2.647], [1.48, 9.418, 3.869], [2.366, 1.297, 7.372], [0.881, 9.915, 7.049], [5.312, 5.174, 5.237], [8.636, 5.373, 7.712], [0.773, 7.568, 5.79], [0.552, 6.616, 2.971], [3.46, 9.202, 7.037], [2.626, 4.621, 5.161], [8.23, 7.976, 2.843], [9.218, 2.907, 4.287], [9.489, 0.26, 3.223], [10.484, 1.027, 9.676], [2.975, 0.429, 9.676], [8.588, 2.094, 1.469], [7.13, 4.034, 0.225], [2.275, 8.664, 9.291], [4.057, 5.233, 2.77], [0.261, 8.953, 0.71], [6.448, 8.481, 4.963], [5.581, 9.748, 9.002], [1.675, 0.825, 1.921], [8.823, 8.214, 6.012], [4.681, 10.168, 0.927], [6.322, 5.986, 1.725], [7.769, 1.767, 9.296]], "Zr": [[9.221, 8.682, 10.085], [6.288, 5.902, 9.9], [2.153, 9.666, 0.693], [7.087, 9.112, 7.144], [6.685, 5.378, 6.82], [0.74, 2.755, 9.146]]}}, "run_times": ["melt and quench on the learned potential PET-MAD-S 1.6 (with VASP's single points, to correct its pressure), 6 runs (97 to 99 atoms): 4,768 to 5,236 s each on 4 vCPUs (AMD EPYC).", "r²SCAN+rVV10 relaxation in VASP, 6 runs (97 to 99 atoms): 202 to 486 s each on 16 vCPUs (AMD EPYC, Intel Xeon).", "r²SCAN response to a field in VASP, 4 runs (99 atoms): 1,154 to 1,724 s each on 16 vCPUs (AMD EPYC).", "r²SCAN+rVV10 force constants in VASP, 4 runs (99 atoms): 401 to 643 s each on 16 vCPUs (AMD EPYC, Intel Xeon).", "r²SCAN+rVV10 elastic constants in VASP, 6 runs (97 to 99 atoms): 644 to 1,126 s each on 16 vCPUs (AMD EPYC, Intel Xeon).", "HSE06 levels in VASP, 4 runs (99 atoms): 113 to 175 s each on 16 vCPUs (AMD EPYC, Intel Xeon).", "r²SCAN optical spectrum in VASP, 4 runs (99 atoms): 513 to 657 s each on 16 vCPUs (AMD EPYC)."]}